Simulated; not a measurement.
{"formula": "Bi25GaO39", "space_group": "P1", "property": "point defect", "of": {"defect": "Sn on Bi's site", "site": ["Bi", "1a", 0.2458, 0.0747, 0.5759]}, "method": {"name": "DD-RSH-CAM supercell at one k-point, with the atoms held where r²SCAN left them after a search in PBEsol, and corrected for its size", "program": "VASP 6.6.1, with our DFT code for the band gap and the permittivities, and pydefect 0.10.1 for the correction", "known_error": "Seventeen donors' levels were 0.19 eV from measured ones on average, but the six deeper than 0.1 eV were 0.4 off and the worst 1.7."}, "notes": ["Charges from +1 to −1 were calculated, in a supercell of 130 atoms whose images lie 10.2 Å apart. There, at one mean-value k-point, away from Γ, VASP relaxed eleven defect structures with PBEsol, and then, with r²SCAN, the best at each charge that the defect held. A relaxation stops, often at its first step in the second functional, once it is predicted to gain under 4 meV more in the first or 8 meV in the second, and that gain is counted. One that runs out of steps may have up to 50 meV left. The size correction (after Kumagai and Oba) uses a static permittivity of 38 to 48 by axis. Of three sites it is on the one that is lowest at a charge of −1, by 0.83 and 0.84 eV in PBEsol. Its other charges were started only there, and on another site its levels may differ. Of the 25 sites that Bi has, only three were calculated.", "But for a few atoms, the crystal's cell is nearly 2 copies of a smaller one. The smaller cell's bands and phonon branches are folded into this one's zone, so a gap may be direct, or a state or mode lie at Γ, only by that folding.", "Only the nearest neighbours are listed, so longer bonds may be left out.", "In our tests on nine oxides of Zn, Cd or main-group metals, DD-RSH-CAM's gap was always wider than the measured one, by 0.7 eV on average. So this gap may be too wide, and levels may lie nearer one edge or both than is given.", "The remaining notes are on the crystal's structure and ground state.", "With spin–orbit coupling a gap in r²SCAN is usually too narrow, so it needn't be nearer the real one than the gap without."], "caution": "The crystal's structure or ground state is in some doubt; see the notes after the results.", "values": {"host_band_gap_eV": 4.05, "stable_charges": [1, -1], "transition_levels": [{"charges": "+1/-1", "above_valence_band_eV": 2.4, "below_conduction_band_eV": 1.65}]}, "structure": {"cell": {"a": 8.879, "b": 8.917, "c": 14.404, "alpha": 90.49, "beta": 90.35, "gamma": 109.78}, "sites": [["Bi", "1a", 0, 0, 0], ["Bi", "1a", -0.0093, 0.3274, 0.5182], ["Bi", "1a", 0.0312, 0.6745, 0.6737], ["Bi", "1a", 0.094, 0.6238, 0.9245], ["Bi", "1a", 0.1637, 0.8296, 0.1884], ["Bi", "1a", 0.2048, 0.1954, 0.3286], ["Bi", "1a", 0.2458, 0.0747, 0.5759], ["Bi", "1a", 0.2575, 0.734, 0.435], ["Bi", "1a", 0.2844, 0.4213, 0.7579], ["Bi", "1a", 0.3459, 0.0473, 0.8391], ["Bi", "1a", 0.3502, 0.3806, 0.0089], ["Bi", "1a", 0.4443, 0.594, 0.237], ["Bi", "1a", 0.4908, 0.8289, 0.6709], ["Bi", "1a", 0.4948, 0.4823, 0.5016], ["Bi", "1a", 0.5032, 0.8379, 0.0175], ["Bi", "1a", 0.5411, 0.1866, 0.167], ["Bi", "1a", 0.593, 0.1214, 0.4161], ["Bi", "1a", 0.6543, 0.3284, 0.6891], ["Bi", "1a", 0.7102, 0.6765, 0.8521], ["Bi", "1a", 0.7547, 0.257, 0.9379], ["Bi", "1a", 0.7982, 0.9295, 0.247], ["Bi", "1a", 0.8206, 0.867, 0.5095], ["Bi", "1a", 0.8438, 0.5477, 0.3373], ["Bi", "1a", 0.9154, 0.0828, 0.7451], ["Bi", "1a", 0.9961, 0.3606, 0.1574], ["Ga", "1a", 0.7668, 0.6047, 0.0902], ["O", "1a", 0.0086, 0.1058, 0.2107], ["O", "1a", 0.0166, 0.6088, 0.4567], ["O", "1a", 0.09, 0.3192, 0.0326], ["O", "1a", 0.1558, 1.0021, 0.7067], ["O", "1a", 0.1846, 0.6669, 0.7815], ["O", "1a", 0.1971, 0.1494, 0.9042], ["O", "1a", 0.211, 0.6635, 0.2725], ["O", "1a", 0.2583, 0.7239, 0.5929], ["O", "1a", 0.2652, 0.8326, 0.9738], ["O", "1a", 0.274, 0.3154, 0.5927], ["O", "1a", 0.2945, 0.357, 0.2209], ["O", "1a", 0.3094, 0.035, 0.2794], ["O", "1a", 0.3195, 0.5284, 0.4202], ["O", "1a", 0.3334, 0.5278, 0.9015], ["O", "1a", 0.3853, 0.6059, 0.0924], ["O", "1a", 0.4484, 0.2858, 0.4044], ["O", "1a", 0.4572, 0.2952, 0.7886], ["O", "1a", 0.4773, 0.9274, 0.148], ["O", "1a", 0.4813, 0.0995, 0.604], ["O", "1a", 0.4893, 0.5909, 0.7082], ["O", "1a", 0.52, 0.1123, 0.9623], ["O", "1a", 0.5749, 0.8025, 0.537], ["O", "1a", 0.652, 0.5077, 0.1947], ["O", "1a", 0.6656, 0.5053, 0.9823], ["O", "1a", 0.6897, 0.6434, 0.404], ["O", "1a", 0.688, 0.1842, 0.2799], ["O", "1a", 0.7022, 0.1613, 0.7723], ["O", "1a", 0.7578, 0.3299, 0.4711], ["O", "1a", 0.7689, 0.2241, 0.0926], ["O", "1a", 0.7829, 0.819, 0.0941], ["O", "1a", 0.7695, 0.8501, 0.7222], ["O", "1a", 0.8127, 0.5292, 0.7844], ["O", "1a", 0.8247, 0.0418, 0.919], ["O", "1a", 0.8202, 0.0214, 0.4028], ["O", "1a", 0.8837, 0.0989, 0.5922], ["O", "1a", 0.9582, 0.7959, 0.2854], ["O", "1a", 0.9575, 0.7942, 0.9038], ["O", "1a", 0.9662, 0.4203, 0.6475], ["O", "1a", 0.972, 0.5912, 0.0987]], "relaxed_in": "r²SCAN", "starting_structure": "a calculated one from the Materials Project"}, "ground_state": {"method": "r²SCAN", "program": "our DFT code", "energy_above_hull_meV_per_atom": 3, "magnetic_order": "none"}, "notes_on_the_results": {"notes": ["VASP then ran DD-RSH-CAM on three of the defect's structures and on the perfect cell, with the atoms held. Those are the states that were stable in r²SCAN or might become so, and the hybrid hasn't tested any other charge. The valence-band top is the perfect cell's highest level, moved by r²SCAN's step from its k-point to the true top, and the gap of 4.0 eV is DD-RSH-CAM's by our DFT code. These values leave out spin–orbit coupling, which narrows the ground state's gap by 0.26 eV. DD-RSH-CAM's share of exact exchange falls from 100% at short range to 17% at long range, which is the inverse of the crystal's electronic permittivity, and is half way between at 0.4 Å.", "As the Fermi level rises through the gap, the defect's charge goes from +1 to −1. (+1/−1) lies 2.40 eV above the valence-band top and 1.65 eV below the conduction-band bottom. It takes more than one electron at once (negative U), and there the charge 0 lies 0.56 eV higher.", "Counting from the valence-band top, the study from r²SCAN's energies, in HSE06's gap of 3.4 eV, has (+1/−1) at 1.75 eV. That puts (+1/−1) 1.67 eV below HSE06's conduction-band bottom.", "At a charge of −1, it has 3 O at 2.06 Å, where Bi had 3 O at 2.07 Å. At a charge of +1, it has 4 O at 1.95 to 2.05 Å, where Bi had 3 O at 2.07 Å, and lies 1.0 Å off the site, and one O atom has moved 0.7 Å towards the defect's site.", "The remaining notes are on the crystal's structure and ground state.", "The ground state's band edges weren't searched for again with spin–orbit coupling, so its gap with that may be too wide.", "Without spin–orbit coupling, a wide gap in r²SCAN of an oxide of Bi is typically within about 10% of the measured edge of absorption."]}, "run_times": {"this_property": ["Our DFT code, r²SCAN DFPT permittivity and Born charges with their ground state (65 atoms, 18 k-points, further k-points of its own for the field's response): 10 s on one H100 GPU.", "Our DFT code, RPA@r²SCAN dielectric matrix at one q-point with its ground state (65 atoms, 1 k-point, 4,476 empty bands, 100 eV screening cutoff): 7.5 min on 16 vCPUs (AMD EPYC).", "Our DFT code, DD-RSH-CAM single point (65 atoms, 6 k-points): 8.8 min on 32 vCPUs (AMD EPYC).", "Our DFT code, DD-RSH-CAM's screened stand-in single point with band energies (65 atoms, 6 k-points, bands at 1 k-point): 14 min on 32 vCPUs (AMD EPYC).", "Our DFT code, r²SCAN single point (65 atoms, 12 k-points): 31 s on 16 vCPUs (AMD EPYC).", "Our DFT code, HSE06 single point with band energies (65 atoms, 6 k-points, bands at 1 k-point): 9.2 min on 32 vCPUs (AMD EPYC).", "Our DFT code, r²SCAN single point with band energies (65 atoms, 18 k-points, bands at 4 k-points): 32 s on 16 vCPUs (AMD EPYC).", "Our DFT code, r²SCAN DFPT Γ-point phonons, permittivity and Born charges with their ground state (65 atoms, 18 k-points, further k-points of its own for the field's response): 2.3 h on 16 vCPUs (AMD EPYC).", "pydefect, finite-size charge corrections, 12 runs: 2 to 4 s each on 4 vCPUs (AMD EPYC), summing to 33 s.", "Its runs, timed or not, include those on the perfect crystal, and the semilocal search for the defect's structures."]}}